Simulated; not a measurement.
{"property": "binding of a point defect to a dislocation", "host": "GaP", "host_structure": "zinc-blende", "dislocation": "90° Shockley partial", "burgers_vector": "1/6⟨112⟩, 2.23 Å long", "line": "⟨110⟩", "glide_plane": "{111}", "core": "P core", "form": "glide set, with the double-period reconstruction", "defect": "Zn in place of Ga", "series": ["Substitutes for Ga, and its vacancy, at the 90° Shockley partial (P core; double period) in GaP, by defect", "Zn in place of Ga at the dislocations of GaP, by dislocation"], "definition": "The defect's energy in the perfect crystal less that at its best place found at the core, each over the same cell without it, so that a positive value means attraction. The defect is defined by the atoms added and removed, and may take any shape. The main value has the Fermi level at the middle of each method's own gap, and on each side the charge that HSE06 makes stable there, among those found. The cores' own bands keep their filling.", "cell": "A periodic cell of 576 atoms, 15.4 Å long along the line, has two straight dislocations of opposite sign, joined by a ribbon of intrinsic stacking fault. Each lies 19 Å from the nearest other, and the cell was strained to cancel its mean stress, except along the line. The two cores are chemically unlike, and can carry opposite charges, which shifts each one's electrostatic potential. One dislocation takes the defect.", "method": "Plane-wave PAW DFT in our DFT code, at 0 K, with no vibrations or spin–orbit coupling. Every run has a cutoff of 330 eV (the middle of its fade, and below the program's default for many elements) and Gaussian smearing of 0.01 eV. r²SCAN relaxed the structures, at its own lattice. The values in HSE06 and a dielectric-dependent r²SCAN hybrid (10.7% exact exchange, which is 1/ε∞ in r²SCAN) are single points on those. Each supercell's energy follows our DFT code's search for lower electronic states, magnetic ones included. The reference is a perfect supercell of 576 atoms with the same length along the line. Forces are under 0.02 eV/Å, at the k-point (¼, ¼, ¼). Charged cells have Kumagai and Oba's correction, with r²SCAN's static permittivity (a mean of 11.4), and the two cells are aligned by the potential at the atoms farthest from the cores. A charge counts only where our own test finds its carriers bound to the defect, and not spread through the cell or along a core. A carrier that only a hybrid's own relaxation would trap is missed.", "search": "At the core the learned potential PET-MAD made 65 relaxations, from unlike sites and from random leaps. At each charge of the main search another learned potential relaxed 45 starts. DFT relaxed 21 structures: the lowest of those and some sites picked for their strain or bonding, and at other charges its own lowest and some with a bond opened. The perfect crystal was searched likewise, with 3 in DFT.", "known_errors": "This kind of calculation missed its small check against measurements. In Si, r²SCAN binds neutral O 44% and neutral B 90% more strongly than measured, and neutral Au 53% more weakly, though measurements average over sites. A weaker check of sites, mostly against images of nitride alloys, passed with 9 of 10: in eight cases in GaN, AlN and diamond (four from one experiment) r²SCAN puts the solute on the observed side of the core, as its size alone would, and in GaN it picks the dislocation that gathers more Al, but not the one that gathers more Mg. Binding energies in other hosts, and the charge levels, are unchecked. In 15 repeats, a cell with 1.8 times the atoms changed r²SCAN's binding by 0.025 eV (3%) on average, and by up to 0.08 eV (20%) for a charged dopant in GaAs. In 5, a longer line changed it by 0.016 eV (1%) on average. In 29 random cases, two searches from different seeds, one twice as wide and neither with exchanges of atoms, gave main values within 0.05 eV in 25. For a vacancy and an interstitial in SiC they differed by 0.6 and 0.7 eV (19 and 66%). In 6 cases the energy at some charge differed by over 0.1 eV, so the other charges and the levels are less sure. On 67 bindings in 14 semiconductors, r²SCAN in VASP differed by 0.024 eV (2%) on average, and at most by 0.18 eV (43%), for Cu in InP. That leaves out five in which VASP ended in another spin state, and those in which it gave no value. In 58 tests of r²SCAN, PBEsol and RPBE on small cells, these settings gave forces within 0.5% of those at 600 eV with the default cores.", "doubts": ["A charged defect's binding here includes the electrostatic potential of a charged line, which depends on the distance to the other core, and in a real crystal on its screening.", "Some of these results are doubtful; see the notes after them."], "charge": {"at_the_core": -1, "in_the_perfect_crystal": -1}, "binding_energy_eV": {"r²SCAN": 0.64, "HSE06": 0.69, "dielectric-dependent r²SCAN hybrid": 0.68}, "agreement": "All find attraction. They span 0.05 eV, or 7% of their mean size.", "by_charge": {"+1": {"r²SCAN at the core": "leaves holes in a band", "r²SCAN in the perfect crystal": "leaves holes in a band"}, "0": {"r²SCAN at the core": "leaves holes in a band", "r²SCAN in the perfect crystal": "leaves holes in a band"}, "−1": {"r²SCAN at the core": "4 P at 2.35–2.46 Å, 0.0 μB", "r²SCAN in the perfect crystal": "4 P at 2.35 Å, 0.0 μB", "binding_eV": {"r²SCAN": 0.64, "HSE06": 0.69}}, "−2": {"r²SCAN at the core": "4 P at 2.35–2.47 Å, 1.0 μB, but not stable while the clean core is neutral, so the core itself may hold these carriers", "r²SCAN in the perfect crystal": "not calculated"}, "−3": {"r²SCAN at the core": "4 P at 2.34–2.47 Å, 0.0 μB, but not stable while the clean core is neutral, so the core itself may hold these carriers", "r²SCAN in the perfect crystal": "not calculated"}}, "charge_levels": {"about": "Transitions between the charges that count, in eV above the perfect crystal's valence edge, so with no shallow, hydrogen-like ones. HSE06 has only the charges that r²SCAN makes stable, or nearly so, in or near its gap, at the core or in the crystal. The core's are given only within the window in which the clean core stays neutral, as judged by the clean array's bands and by opening a bond to trap two carriers. Here it's narrowed by a deeper trap, which separate runs found by relaxing a guest's charged form without the guest.", "r²SCAN": {"crystal's_gap": 1.85, "in_the_perfect_crystal": "none found", "window": [0.45, 0.92], "at_the_core": "none found", "binding_eV_with_the_Fermi_level_at_the_window's_ends": [0.64, 0.64]}, "HSE06": {"crystal's_gap": 2.23, "in_the_perfect_crystal": "none found", "window": [0.52, 1.25], "at_the_core": "none found", "binding_eV_with_the_Fermi_level_at_the_window's_ends": [0.69, 0.69]}}, "by_place": {"about": "r²SCAN's binding at each unlike place that it relaxed, with the charge −1 there and in the perfect crystal.", "columns": ["x from the core's middle (Å)", "y", "the clean site's volume (% over the crystal's)", "nearest atoms", "binding (eV)"], "rows": [[-0.6, 0.7, 4.0, "4 P at 2.35–2.46 Å", 0.64], [0.8, 0.7, 3.7, "4 P at 2.35–2.43 Å", 0.62], [-3.6, 0.7, 6.2, "4 P at 2.32–2.48 Å", 0.58], [3.9, 0.7, 6.4, "4 P at 2.32–2.49 Å", 0.56], [-2.1, -5.8, -3.9, "4 P at 2.31–2.32 Å", 0.07], [-10.9, -8.8, 0.0, "4 P at 2.35 Å", 0.0, "between the dislocations"]]}, "structures_in_r²SCAN": {"about": "Of the main states. Atoms are given in Å from the guest, with z along the line, and at the core y normal to {111}. The crystal's nearest neighbours are 2.36 Å apart. A Löwdin charge depends on its basis, and suits only a comparison of the two places.", "clean_core": {"period_ang": 7.71, "in_7.71_ang_of_line": {"rings_of_3_4_5_or_7_atoms": {"5": 4, "7": 8}, "atoms_without_their_four_usual_neighbours": {"P bonded to 3 Ga and 1 P": 4}}, "shortest_and_longest_bonds_ang": {"Ga–P": [2.29, 2.49], "P–P": [2.25, 2.25]}, "least_and_greatest_bond_angle_deg": [93, 133]}, "at_the_core": {"ang_from_the_core's_middle": 0.9, "side": "away from the extra half-plane (stretched)", "clean_site's_Voronoi_volume_percent_over_the_crystal's": 4.0, "clean_site's_neighbours": {"P": 4}, "electron's_potential_energy_at_the_clean_site_over_the_far_atoms'_eV": -0.59, "nearest_atoms": "4 P at 2.35–2.46 Å", "ang_off_its_site": 0.03, "host_atoms_that_moved_over_0.3_bonds": 0, "Lowdin_charge_e": 1.27, "moment_added_to_the_cell_muB": 0.0, "charge_correction_eV": 0.07, "atoms": ["Zn 0.00 0.00 0.00", "P 1.37 -0.96 -1.65", "P -2.14 -0.86 -0.53", "P 0.65 2.27 -0.35", "P -0.01 -0.97 2.26", "Ga -0.44 3.08 1.55", "Ga -3.25 -0.01 1.32", "P 3.46 -0.98 -0.79", "Ga 0.56 -3.26 1.72", "P -2.08 -0.99 3.12", "Ga -0.42 3.10 -2.29", "P -2.78 2.33 1.46", "Ga -3.01 0.00 -2.49", "Ga 0.80 -3.23 -2.18", "Ga -2.50 -3.18 -0.47", "Ga 1.39 0.01 3.83", "Ga 1.42 0.01 -3.86"]}, "in_the_perfect_crystal": {"nearest_atoms": "4 P at 2.35 Å", "ang_off_its_site": 0.0, "host_atoms_that_moved_over_0.3_bonds": 0, "Lowdin_charge_e": 1.29, "moment_added_to_the_cell_muB": 0.0, "charge_correction_eV": 0.07, "atoms": ["Zn 0.00 0.00 0.00", "P 1.11 -0.78 1.92", "P 1.11 -0.78 -1.92", "P 0.00 2.35 0.00", "P -2.22 -0.78 0.00", "Ga 0.02 -0.01 3.83", "Ga 2.19 3.15 0.00", "Ga 1.12 -3.12 1.94", "Ga 0.02 -0.01 -3.84", "Ga -2.24 -3.12 0.00", "Ga 3.31 -0.02 1.94", "Ga -1.10 3.15 1.90", "Ga 1.12 -3.12 -1.94", "Ga -1.10 3.15 -1.90", "Ga -3.33 -0.01 1.90", "Ga 3.31 -0.01 -1.94", "Ga -3.33 -0.01 -1.90"]}}, "notes_on_the_results": {"doubts": ["In r²SCAN the clean cell would itself take up charge at that Fermi level, so the neutral line isn't the true reference there."]}, "run_times": ["r²SCAN relaxation of the host alone in the dipole's cell, with a search for lower electronic states, in our DFT code (576 atoms): 44 s on one H200.", "a search of a defect's sites and shapes, with the learned potential PET-MAD, 2 runs (576 atoms): 125 to 207 s each on 16 vCPUs (AMD EPYC, Intel Xeon).", "r²SCAN relaxation of the defect in the dipole's cell, with a search for lower electronic states, in our DFT code, 21 runs (576 atoms): 43 to 221 s each on one H100.", "relaxations with a learned potential, and not DFT, 8 runs (576 atoms): 4 to 10 s each on one shared H100.", "r²SCAN relaxation of the host after the guest has left, in the dipole's cell, with a search for lower electronic states, in our DFT code, 2 runs (576 atoms): 54 to 59 s each on one H100.", "HSE06 single point of the defect in the dipole's cell, with a search for lower electronic states, in our DFT code, 4 runs (576 atoms): 88 to 100 s each on one H100.", "HSE06 single point of the host alone in the dipole's cell, with a search for lower electronic states, in our DFT code (576 atoms): 79 s on one H200.", "r²SCAN relaxation of carriers that the clean core traps, in the dipole's cell, with a search for lower electronic states, in our DFT code, 2 runs (576 atoms): 50 to 233 s each on one H100.", "HSE06 single point of carriers that the clean core traps, in the dipole's cell, with a search for lower electronic states, in our DFT code (576 atoms): 93 s on one H100.", "dielectric-dependent r²SCAN hybrid single point of the defect in the dipole's cell, with a search for lower electronic states, in our DFT code (576 atoms): 117 s on one H100.", "dielectric-dependent r²SCAN hybrid single point of the host alone in the dipole's cell, with a search for lower electronic states, in our DFT code (576 atoms): 105 s on one H200.", "r²SCAN relaxation of the host alone in the perfect supercell, with a search for lower electronic states, in our DFT code (576 atoms): 35 s on one H200.", "r²SCAN relaxation of the defect in the perfect supercell, with a search for lower electronic states, in our DFT code (576 atoms): 40 s on one H100.", "r²SCAN relaxation of the defect in the perfect supercell, with a search for lower electronic states, in our DFT code, 2 runs (576 atoms): 55 to 92 s each on one H200.", "HSE06 single point of the defect in the perfect supercell, with a search for lower electronic states, in our DFT code (576 atoms): 83 s on one H200.", "HSE06 single point of the host alone in the perfect supercell, with a search for lower electronic states, in our DFT code (576 atoms): 79 s on one H200.", "dielectric-dependent r²SCAN hybrid single point of the defect in the perfect supercell, with a search for lower electronic states, in our DFT code (576 atoms): 113 s on one H200.", "dielectric-dependent r²SCAN hybrid single point of the host alone in the perfect supercell, with a search for lower electronic states, in our DFT code (576 atoms): 112 s on one H200."]}